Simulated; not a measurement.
{"formula": "Na2ZnB2O5", "space_group": "C2/c", "property": "spin–orbit splittings at the band edges", "method": {"name": "r²SCAN with spin–orbit coupling", "program": "dft", "known_error": "In our tests on 11 semiconductors with no atom heavier than tellurium, r²SCAN's split-off energies were typically 5% under the measured ones (in Carrier and Wei, arXiv:cond-mat/0403409), while its gaps are usually too narrow, and its spin splittings have had only one test against measurement (Sakano et al., arXiv:1205.3005)."}, "notes": ["The bands, and so the gap, were made self-consistent with spin–orbit coupling, with no atom moved.", "The crystal has an inversion, which with time reversal keeps every level twofold, so no band's spins are split.", "Coordinates of k are in the reciprocal axes of the conventional cell.", "The remaining notes are on the crystal's structure and ground state.", "The gap in r²SCAN is typically 20 to 30% too narrow, by our tests."], "values": {"r²SCAN_gap_without_the_coupling_eV": 4.04, "r²SCAN_gap_with_the_coupling_eV": 4.04, "valence_top_at": "near k = (0.24, 0.01, 0.07)", "conduction_bottom_at": "Γ", "valence_spin_splitting_meV": 0, "valence_spin_splitting_coefficient_α_eV_Å": 0, "conduction_spin_splitting_meV": 0, "conduction_spin_splitting_coefficient_α_eV_Å": 0}, "structure": {"cell": {"a": 5.892, "b": 8.914, "c": 9.309, "beta": 96.92}, "sites": [["Na", "8f", 0.0128, 0.2106, 0.0693], ["Zn", "4e", 0, 0.7829, 0.25], ["B", "8f", 0.1609, 0.5011, 0.6659], ["O", "4e", 0, 0.4346, 0.25], ["O", "8f", 0.1712, 0.3518, 0.6409], ["O", "8f", 0.1958, 0.1, 0.8898]], "relaxed_in": "r²SCAN", "starting_structure": "a calculated one from the Open Quantum Materials Database"}, "ground_state": {"method": "r²SCAN", "program": "dft", "energy_above_hull_meV_per_atom": 16, "magnetic_order": "none"}, "notes_on_the_results": {"notes": ["Without the coupling, neither edge is a threefold level that lies clear of the other bands, so no split-off energy is given."]}, "run_times": {"this_property": ["r²SCAN+SOC single point with band energies (20 atoms, 45 k-points, with a search for the band edges over many further k-points): 11 s on 16 vCPUs (AMD EPYC)."]}}